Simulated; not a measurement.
{"formula": "KCaFeBr5", "space_group": "C2/c", "property": "relaxed structure and formation energy", "method": {"name": "r²SCAN+U+rVV10 (U = 2.5 eV on Fe)", "program": "dft", "known_error": "On oxides and halides with a U in our tests, it missed measured formation enthalpies by 0.03 eV per atom and volumes by 2% on average. Its competing phases and elements may have used any of our builds. Put on one zero, their energies agreed within 0.13 meV per atom in nine of ten, but about one magnetic run in fifty ended in another state."}, "notes": ["A learned potential took the relaxation's first steps, and DFT finished it. No distortion of lower symmetry was looked for, except any that an order of spins or orbitals brings, so the crystal may be unstable against one.", "The hull is built from a list of measured and predicted phases of these elements, in the same method. Most of those were relaxed by a learned potential and then loosely by DFT, which in a few left the potential's cell as it was.", "The energies of the metals with a U, and of O₂, F₂ and Cl₂, each have a shift that is fitted to measured formation enthalpies.", "A label such as Br1 counts that element's sites, in the structure's order.", "The formation energy is relative to bcc K, fcc Ca, Fe's fitted energy and solid Br₂.", "Our list of phases has no other structure of this formula, so none was compared.", "Its gap is called direct or indirect in the zone of the magnetic cell, which is twice as large as the crystal's primitive cell and folds its bands.", "In our tests on five chlorides and bromides, the gap in r²SCAN with a U was up to 1.5 eV too narrow.", "r²SCAN+U+rVV10 can choose the wrong magnetic order, or give one to a crystal that really has none."], "caution": "Some of these results are doubtful; see the notes after them.", "structure": {"cell": {"a": 9.21, "b": 12.345, "c": 10.113, "beta": 112.35}, "sites": [["K", "4e", 0, 0.3521, 0.25], ["Ca", "4a", 0, 0, 0], ["Fe", "4e", 0, 0.6816, 0.25], ["Br", "4e", 0, 0.0931, 0.25], ["Br", "8f", 0.1282, 0.2093, 0.6223], ["Br", "8f", 0.1758, 0.4333, 0.9473]], "relaxed_in": "r²SCAN+U+rVV10 (U = 2.5 eV on Fe)", "before_relaxation": {"source": "a calculated one from the Alexandria database", "space_group": "C2/c", "cell": {"a": 9.525, "b": 12.55, "c": 10.396, "beta": 113.46}, "sites": [["K", "4e", 0, 0.3467, 0.25], ["Ca", "4a", 0, 0, 0], ["Fe", "4e", 0, 0.6823, 0.25], ["Br", "4e", 0, 0.0881, 0.25], ["Br", "8f", 0.1213, 0.2091, 0.627], ["Br", "8f", 0.1768, 0.4343, 0.933]]}}, "values": {"formation_energy_eV_per_atom": -1.636, "energy_above_hull_meV_per_atom": 56, "band_gap_eV": 2.96, "gap_is_direct": false, "least_direct_gap_eV": 2.97, "density_g_per_cm3": 3.34, "volume_Å3_per_atom": 33.23, "magnetic_order": "antiferromagnetic", "kind_of_order_is_decided_in_this_method": true, "net_moment_μB_per_formula_unit": 0.0, "dimensions_of_bonding": 3, "is_polar": false, "nearest_neighbours_Å": {"Fe–Br": 2.46, "Ca–Br": 2.78, "K–Br": 3.2}, "neighbours": {"K": "9 Br (5 at 3.20 to 3.34 and 4 at 3.91 to 4.09 Å) and 1 Fe at 4.07 Å", "Ca": "6 Br (2 at 2.78, 2 at 2.91 and 2 at 2.94 Å) [CaBr₆ octahedron, angles 83 to 97°]", "Fe": "4 Br (2 at 2.46 and 2 at 2.48 Å) [FeBr₄ tetrahedron, angles 101 to 116°]", "Br1": "2 Ca at 2.78 Å (131° apart) and 1 K at 3.20 Å", "Br2": "1 Fe at 2.46 Å, 1 Ca at 2.91 Å and 2 K at 3.26 and 3.91 Å", "Br3": "1 Fe at 2.48 Å, 1 Ca at 2.94 Å and 2 K at 3.34 and 4.09 Å"}, "lowest_mixture_of_other_formulas": [{"formula": "KCaBr3", "space_group": "Cmcm", "share_of_atoms": 0.625, "formation_energy_eV_per_atom": -2.205, "structure_is_from": "the Materials Project"}, {"formula": "FeBr2", "space_group": "P-3m1", "share_of_atoms": 0.375, "formation_energy_eV_per_atom": -0.838, "structure_is_from": "the Materials Project"}], "energy_above_that_mixture_meV_per_atom": 56}, "notes_on_the_results": {"notes": ["The lowest orders that were compared lie within 1 meV per magnetic atom of each other, so in this method the crystal would order only below about 10 K, if at all, unless other pairs of spins couple more strongly.", "Through its 6 Br, Ca shares corners with 2 Ca (Ca–Br–Ca 131°) and 4 Fe. Through its 4 Br, Fe shares corners with 4 Ca. That count leaves out K.", "Occupations of the d shells' natural orbitals, out of 1 for each spin, with U = 2.5 eV on Fe: Fe, majority 1.00 × 5 and minority 0.99, 0.11, 0.09, 0.06, 0.05.", "The electrons with a U may settle in several states, and this is the lowest that a search found in this cell."]}, "run_times": {"relaxation_and_ground_state": ["The learned potential PET-OMat, first guess at the structure, which DFT may not use (16 atoms): 9 s on 4 vCPUs (AMD EPYC).", "r²SCAN+U+rVV10 single point, 20 runs (spin-polarised): from 10 s (16 atoms, 3×3×3 k-mesh, light settings) to 41 s (32 atoms, 48 k-points) on 16 vCPUs, summing to 7.7 min.", "r²SCAN+U+rVV10 single point (16 atoms, 3×3×3 k-mesh, light settings): 18 s on 4 vCPUs (Intel Xeon).", "r²SCAN+U+rVV10 search for the lowest filling of the orbitals (16 atoms, 9 k-points, spin-polarised, light settings): 3.4 min on 4 vCPUs (Intel Xeon).", "r²SCAN+U+rVV10 search for the lowest filling of the orbitals (32 atoms, 4 k-points, spin-polarised, light settings): 43 s on 16 vCPUs (Intel Xeon).", "r²SCAN+U+rVV10 relaxation (16 atoms, 3×3×3 k-mesh, spin-polarised, 5 steps): 35 s on 16 vCPUs (Intel Xeon).", "r²SCAN+U+rVV10 single point with band energies, 2 runs (32 atoms, 48 k-points, spin-polarised): 73 s (bands at 34 k-points) and 79 s (bands at 26 k-points) on 16 vCPUs (Intel Xeon).", "Together these used 3.3 vCPU-hours."]}}